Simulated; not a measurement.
{"formula": "PdSb4", "space_group": "P2_1/c", "property": "orbital make-up of the electronic states", "method": {"name": "r²SCAN+rVV10, with Löwdin's projections of the states", "program": "our DFT code", "known_error": "In our tests on 61 crystals, our DFT code and VASP agreed within 0.05 eV on a centre and 1 point on a share nine times in ten, but another choice of orbitals often changes a share by 10 to 60% of itself, and typically moves a centre by 0.1 eV, or by 0.3 for an early metal's d and 0.7 for a metal's p."}, "notes": ["Our DFT code projects the states on free atoms' orbitals, made orthogonal by Löwdin's method, and our own script averages over energy, so counts and shares are approximate.", "A shell's centre is the mean energy of the middle 80% of its filled states, over all its element's atoms, and its marks are the means around their 10% and 90% points. Its count includes its share of the bonds, so a formally empty shell has one too.", "Energies are from the Fermi level, and states are counted down to −12 eV, or −17 for Sb 5s and Sb 5p. A shell may have gaps between its marks, so its centre is a mean and needn't be a level. Weight in a distant band can pull a mark far out, and the centre too.", "Densities of states are of both spins, and are converged to about 5%, except beside narrow peaks and in dips. Those at the Fermi level are averaged over about 0.1 eV, so beside a steep edge they take in its tail.", "The rest of the states lies in shells that aren't named, such as most elements' outer s, or in no orbital, as between the atoms. Most metals' empty p shells aren't projected on, so their neighbours' counts and shares take in part of that weight.", "These states are calculated without spin–orbit coupling, which would split Sb 5p."], "structure": {"cell": {"a": 5.877, "b": 5.817, "c": 7.847, "beta": 101.22}, "sites": [["Pd", "2a", 0, 0, 0], ["Sb", "4e", 0.1961, 0.1871, 0.7465], ["Sb", "4e", 0.3565, 0.6826, 0.0601]], "relaxed_in": "r²SCAN+rVV10", "starting_structure": "a calculated one from the Alexandria database"}, "values": {"filled_shells": {"Pd 4d": {"electrons_per_atom": 9.3, "centre_eV": -3.74, "lower_mark_eV": -5.1, "upper_mark_eV": -2.3}, "Sb 5s": {"electrons_per_atom": 1.7, "centre_eV": -9.41, "lower_mark_eV": -12.0, "upper_mark_eV": -3.9}, "Sb 5p": {"electrons_per_atom": 3.2, "centre_eV": -3.35, "lower_mark_eV": -7.6, "upper_mark_eV": -1.0}}, "states_at_the_fermi_level_per_eV_per_atom": 0.35, "mean_states_per_eV_per_atom_in_ranges_from_the_fermi_level": {"−1.5 to 0 eV": 0.42, "−0.3 to 0 eV": 0.34, "0 to 0.3 eV": 0.38, "0 to 1.5 eV": 0.43}, "shares_at_the_fermi_level_percent": {"Sb 5p": 66, "Pd 4d": 15, "Sb 5s": 14, "the rest": 5}, "states_at_the_fermi_level_per_eV_per_atom_of_its_element": {"Pd 4d": 0.27, "Sb 5s": 0.064, "Sb 5p": 0.29}}, "ground_state": {"method": "r²SCAN+rVV10", "program": "our DFT code", "energy_above_hull_meV_per_atom": 79, "magnetic_order": "none"}, "notes_on_the_results": {"notes": ["Within 1.5 eV of the Fermi level the density of states, per eV and atom and averaged over about 0.1 eV, is highest (0.73) at the lower end of that range. Within 1.5 eV of the Fermi level it is lowest (0.26) at −0.55 eV."]}, "run_times": {"this_property": ["Our DFT code, r²SCAN+rVV10 single point with density of states (10 atoms, 180 k-points, 1,296-point k-mesh for the density of states): 53 s on 16 vCPUs (AMD EPYC)."]}}